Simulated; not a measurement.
{"formula": "La2Rh3Ir", "space_group": "R-3m", "property": "surface energy and work function", "of": {"face": "(1 0 -1 1)", "termination": "half a plane of Rh, with La at 0.55 Å beneath it as cut"}, "method": {"name": "r²SCAN on a slab", "program": "dft", "known_error": "In our r²SCAN tests, work functions were 0.2 eV too low on average and up to 0.7 (37 faces of 16 crystals), and five elements' mean surface energies within 21% of measurement; compounds' are untested."}, "notes": ["The surface stress is rough: in our test on one face of a metal, it went from 0.8 to 1.9 N/m with the mesh and the thickness.", "The cut leaves half of one plane on each side, and a face that ends in a whole plane can have very different values.", "The slab is bare and stoichiometric. A learned potential (PET-OMat) chose its cut and starting positions, from which r²SCAN relaxed it. A reconstruction may have been missed, and no other thickness was tried.", "The values leave out spin–orbit coupling."], "values": {"surface_energy_J_per_m2": 1.59, "work_function_eV": 2.68, "tensile_surface_stress_averaged_over_directions_N_per_m": 3.2, "outer_atoms_move_out_from_slab_middle_A": {"Rh": -0.12}}, "structure": {"cell": {"a": 5.419, "c": 13.277}, "sites": [["La", "6c", 0, 0, 0.3748], ["Rh", "9d", 0.5, 0, 0.5], ["Ir", "3a", 0, 0, 0]], "relaxed_in": "r²SCAN", "starting_structure": "a calculated one from the Alexandria database", "slab": {"atoms": 48, "thickness_A": 17.7, "surface_cell": {"a": 5.42, "b": 9.39, "gamma": 90.0}}}, "ground_state": {"method": "r²SCAN", "program": "dft", "energy_above_hull_meV_per_atom": 0, "magnetic_order": "none"}, "notes_on_the_results": {"notes": ["The cut breaks 27.5 La–Rh (3.18 Å), 11.8 La–La (3.32 Å), 7.9 La–Ir (3.18 Å), 7.9 Rh–Rh (2.71 Å) and 3.9 Rh–Ir (2.71 Å) bonds per nm², for the two new faces together.", "Another cut of this face gives 1.62 J/m², as the mean of its two sides."]}, "run_times": {"this_property": ["The learned potential PET-OMat, first guess at the structure, which DFT may not use (6 atoms): 9 s on 4 vCPUs (AMD EPYC).", "The learned potential PET-OMat, screening and relaxations of candidate slabs, 3 runs (at most 112 atoms): from 53 s (1 face) to 6.5 min (12 faces) on 16 vCPUs (AMD EPYC), summing to 8.3 min.", "r²SCAN relaxation in a fixed cell, 7 runs (cell with vacuum): from 47 s (24 atoms, 49 k-points, 5 steps) to 6.8 min (48 atoms, 25 k-points, 11 steps) on 16 vCPUs (Intel Xeon), summing to 18 min.", "r²SCAN single point, 11 runs: from 30 s (24 atoms, 100 k-points, cell with vacuum) to 6.3 min (48 atoms, 60 k-points, cell with vacuum) on 16 vCPUs (Intel Xeon), summing to 23 min.", "r²SCAN single point, 3 runs (6 atoms): from 66 s (1,500 k-points) to 2.1 min (1,700 k-points) on 4 vCPUs (Intel Xeon), summing to 4.5 min.", "Together these used 14 vCPU-hours.", "These runs were for 7 cuts of its faces together."]}}